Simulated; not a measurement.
{"formula": "Bi10O12(SeO4)3", "space_group": "C2", "property": "point defect", "of": {"defect": "interstitial O"}, "method": {"name": "r²SCAN supercell at one k-point, searched from several starting structures in PBEsol, corrected for its size, and set against HSE06's band edges", "program": "VASP 6.6.1, with our DFT code for the band edges and the permittivity, and pydefect 0.10.1 for the correction"}, "notes": ["Charges from +2 to −2 were calculated, in a supercell of 74 atoms whose images lie 10.2 Å apart. There, at one mean-value k-point, away from Γ, VASP relaxed 18 defect structures with PBEsol, and then, with r²SCAN, the best at each charge that the defect held. A relaxation stops, often at its first step in the second functional, once it is predicted to gain under 4 meV more in the first or 8 meV in the second, and that gain is counted. One that runs out of steps may have up to 50 meV left. The size correction (after Kumagai and Oba) uses a static permittivity of 20 to 44 by axis.", "Each charge's spin was chosen at a k-point that splits degenerate levels, and in PBEsol unless another came close there, so a higher one may be the true one. Only its likeliest places were calculated, so a lower one may have been missed. Only the nearest neighbours are listed, so longer bonds may be left out. In such a compound of Bi, HSE06's gap may be too wide as well as too narrow, and the levels' depths err with it. The edges' error also passes into the formation energies of charged states, and of those with a shallow or localised carrier.", "The remaining notes are on the crystal's structure and ground state.", "With spin–orbit coupling a gap in r²SCAN is usually too narrow, so it needn't be nearer the real one than the gap without."], "caution": "Some of these results are doubtful; see the notes after them.", "structure": {"cell": {"a": 23.791, "b": 5.706, "c": 8.502, "beta": 97}, "sites": [["Bi", "4c", 0.0347, 0, 0.3156], ["Bi", "4c", 0.077, 0.4985, 0.5877], ["Bi", "4c", 0.1463, 0.4959, 0.2398], ["Bi", "4c", 0.1933, 0.9236, 0.5443], ["Bi", "4c", 0.2412, 0.4961, 0.8152], ["Se", "2a", 0, 0.4875, 0], ["Se", "4c", 0.1304, 0.9728, 0.9177], ["O", "2b", 0, 0.2064, 0.5], ["O", "2b", 0, 0.7231, 0.5], ["O", "4c", 0.0201, 0.3278, 0.8553], ["O", "4c", 0.0526, 0.6543, 0.079], ["O", "4c", 0.0798, 0.9031, 0.7759], ["O", "4c", 0.1007, 0.274, 0.3942], ["O", "4c", 0.1077, 0.7578, 0.4154], ["O", "4c", 0.1127, 0.0972, 0.0794], ["O", "4c", 0.1686, 0.7366, 0.9735], ["O", "4c", 0.1739, 0.1518, 0.8371], ["O", "4c", 0.1771, 0.5726, 0.6336], ["O", "4c", 0.2207, 0.7593, 0.3395], ["O", "4c", 0.2235, 0.2758, 0.3129]], "relaxed_in": "r²SCAN", "starting_structure": "a guess, made by putting other elements into another crystal's structure, and relaxing or resizing it with learned potentials"}, "values": {"host_band_gap_eV": 3.91, "stable_charges": [1, 0, -2], "further_charges_may_be_stable": true, "transition_levels": [{"charges": "+1/0", "above_valence_band_eV": 0.95, "below_conduction_band_eV": 2.96}, {"charges": "0/-2", "above_valence_band_eV": 1.48, "below_conduction_band_eV": 2.43}], "formation_energy_with_fermi_level_at_valence_band_top_eV": {"+1": 0.47, "0": 1.42, "-1": 3.11, "-2": 4.37}, "formation_energy_with_fermi_level_in_mid_gap_eV": 0.46, "growth_for_these_energies": {"chemical_potentials_from_elements_at_0_K_eV": {"O": -0.62}, "in_equilibrium_with": ["solid Bi₁₄O₂₀(SeO₄) (structure by analogy)", "solid Bi₂O₂(SeO₃) from the Materials Project"]}, "unpaired_electrons": {"+1": 1, "0": 0, "-2": 0}}, "ground_state": {"method": "r²SCAN", "program": "our DFT code", "energy_above_hull_meV_per_atom": 0, "magnetic_order": "none"}, "notes_on_the_results": {"notes": ["Aligned by the mean electrostatic potential, HSE06's valence-band top lies 0.51 eV below r²SCAN's, and its conduction-band bottom 0.29 eV above r²SCAN's, whose gap is 3.10 eV with the supercell's settings. These values leave out spin–orbit coupling, which narrows the ground state's gap by 0.28 eV. Unless it is said below, a deep level stays put while those edges move, so its depth changes by that edge's shift.", "The level (0/−2) takes more than one electron at once (negative U), and there the charge −1 lies 0.21 eV higher.", "At a charge of −2, it has 3 Bi at 2.20 to 2.35 Å and 1 O at 2.62 Å, and one O atom has moved 0.7 Å away from it. At a charge of 0, it has 1 O at 1.49 Å. At a charge of +1, with one unpaired electron and 85% of the atoms' spin on two O, it has 1 O at 1.37 Å. At a charge of +2, it has 1 O at 1.40 Å, and 3 O atoms have moved 0.6 to 0.7 Å off their sites.", "By these energies the crystal can't form from O₂ at 1000 K and 1 bar (−1.10 eV for O), so the growth that needs the least of that gas is taken, whether or not it is the best. From its element at 0 K, whatever else that would form, it costs 0.62 eV less.", "At a charge of 0 the defect can capture an electron from the conduction-band bottom, which frees 2.22 eV. Its luminescence isn't settled, since with the atoms held the charge of −1 didn't stay on the defect, so these numbers are only for information. The atoms then move, by 11.5 amu^½ Å in mass-weighted distance, and give 2.36 eV to phonons, which is more than that, so it gives off no light. Of that relaxation, 0.19 eV is the correction for the cell's size, mostly for the ions' polarisation beyond it. The motion and its forces are only those within the cell. By the forces that set off that motion, the phonons' mean energy is 10 meV, and so the Huang–Rhys factor is 238. The two states' parabolas cross 0.00 eV up, which is the classical barrier to capture without light. Any error in HSE06's gap passes into these energies. This capture is at the level (0/−1), 1.69 eV above the valence-band top and 2.22 eV below the conduction-band bottom. That isn't among the levels above, since the state at a charge of −1 misses being stable by 0.21 eV where it comes nearest. In that state, with one unpaired electron and 44% of the atoms' spin on one O, it has 3 Bi at 2.28 to 2.33 Å and 2 O at 2.50 to 2.72 Å.", "The spin isn't settled, since with two unpaired electrons the charge of +2 lies only about 0.10 eV higher than with none.", "At a charge of +2, but for the move of the valence-band top to HSE06's, holes are bound hardly more deeply than in the perfect crystal, if at all, and may lie on the host. So that charge isn't counted. Whether a charge more positive than +1 is stable isn't known, since that turns on an energy that this method can't give.", "These numbers aren't settled, and are only for information. With the Fermi level at the valence-band top, the formation energy came out at 0.14 eV at a charge of +2. Counted from the valence-band top, the runs put the level (+2/+1) at 0.33 eV.", "With the Fermi level less than 1.72 eV below the conduction-band bottom its energy is below zero, so it would form until it had pushed the Fermi level back.", "The remaining notes are on the crystal's structure and ground state.", "The ground state's band edges weren't searched for again with spin–orbit coupling, so its gap with that may be too wide.", "Without spin–orbit coupling, a wide gap in r²SCAN of an oxide of Bi is typically within about 10% of the measured edge of absorption."], "on_the_method": {"known_error": "This sort of defect wasn't checked systematically, but donors' levels deeper than 0.1 eV were 0.4 eV from measured ones on average, and anion vacancies' 0.6 eV; formation energies were 0.5 eV off for Schottky and Frenkel pairs, nearly all in halides, and a like calculation of neutral oxygen vacancies was 0.8 eV off."}}, "run_times": {"this_property": ["Our DFT code, r²SCAN single point, 2 runs (37 atoms): 15 s (25 k-points) and 37 s (80 k-points) on 16 vCPUs (AMD EPYC).", "Our DFT code, HSE06 single point with band energies (37 atoms, 15 k-points, bands at 6 k-points): 19 min on 16 vCPUs (Intel Xeon).", "Our DFT code, r²SCAN single point with band energies (37 atoms, 36 k-points, bands at 4 k-points): 30 s on 16 vCPUs (Intel Xeon).", "Our DFT code, r²SCAN DFPT Γ-point phonons, permittivity and Born charges with their ground state (37 atoms, 25 k-points, further k-points of its own for the field's response): 4.6 min on 16 vCPUs (AMD EPYC).", "Our DFT code, r²SCAN DFPT Γ-point phonons with their ground state (37 atoms, 80 k-points): 14 min on 16 vCPUs (AMD EPYC).", "pydefect, finite-size charge corrections, 27 runs: 2 to 6 s each on 4 vCPUs, summing to 66 s.", "Its runs, timed or not, include those on the perfect crystal, and any on an element, but not those behind its hull of competing phases."]}}